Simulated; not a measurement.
{"formula": "Na2TlMnCl8", "space_group": "P-1", "property": "effective masses", "method": {"name": "r²SCAN+U+rVV10 without spin–orbit coupling or phonons, as the bare bands' conductivity masses, averaged over each edge's carriers at 300 K", "program": "The DFT code and BoltzTraP2 26.3.1"}, "notes": ["A carrier's mass is the harmonic mean over directions.", "The distance to the next band is the least at one k-point, among the states within 0.1 eV of the edge.", "A density-of-states mass is that of one band with both spins which would hold as many carriers.", "The moments are held in their order, which a real crystal may have lost at 300 K. Another order, even of nearly the same energy, can halve or double a heavy mass.", "Values are capped at 50 mₑ. A heavier mass is only rough, and the interpolation's noise can make it far too light.", "These masses can depend strongly on the U, and with the same U two codes differed by a quarter in one of our tests. Real carriers in such a crystal may hop as small polarons, which are left out.", "Coordinates of k are in the reciprocal axes of the conventional cell.", "The remaining notes are on the crystal's structure and ground state.", "In our tests on five chlorides and bromides, the gap in r²SCAN with a U was up to 1.5 eV too narrow.", "r²SCAN+U+rVV10 can choose the wrong magnetic order, or give one to a crystal that really has none."], "caution": "Some of these results are doubtful; see the notes after them.", "values": {"electron_mass_mₑ": 19, "electron_masses_by_direction_mₑ": {"at 18° from a": 12, "at 15° from the normal to the ac plane": 18, "at 10° from c": "over 50"}, "electron_density_of_states_mass_mₑ": 9.2, "effective_density_of_conduction_states_at_300_K_per_cm3": 7e+20, "conduction_bottom_at": "near k = (0.3, 0.14, 0.11)", "distance_to_the_next_conduction_band_of_its_spin_eV": 1.08, "distance_to_the_conduction_bottom_of_the_other_spin_eV": 1.02, "hole_mass_mₑ": 4.4, "hole_masses_by_direction_mₑ": {"at 7° from b": 2.4, "at 10° from c": 4.5, "at 9° from the normal to the bc plane": 25}, "hole_density_of_states_mass_mₑ": 4.1, "effective_density_of_valence_states_at_300_K_per_cm3": 2.1e+20, "valence_top_at": "zone-boundary point k = (0.5, 0, 0)", "distance_to_the_next_valence_band_of_its_spin_eV": 0.14, "distance_to_the_valence_top_of_the_other_spin_eV": 0.28}, "structure": {"cell": {"a": 6.059, "b": 6.865, "c": 7.69, "alpha": 89.51, "beta": 89.22, "gamma": 68.76}, "sites": [["Na", "2i", 0.3739, 0.4744, 0.7454], ["Tl", "1a", 0, 0, 0], ["Mn", "1b", 0, 0, 0.5], ["Cl", "2i", 0.0561, 0.2447, 0.7524], ["Cl", "2i", 0.0893, 0.2053, 0.2845], ["Cl", "2i", 0.3883, 0.7904, 0.513], ["Cl", "2i", 0.4236, 0.7721, 0.9752]], "relaxed_in": "r²SCAN+U+rVV10 (U = 1.7 eV on Mn)", "starting_structure": "a calculated one from the Alexandria database"}, "ground_state": {"method": "r²SCAN+U+rVV10", "program": "dft", "energy_above_hull_meV_per_atom": 25, "magnetic_order": "ferromagnetic", "kind_of_order_is_decided_in_this_method": false}, "notes_on_the_results": {"notes": ["Electrons, whose edge lies at a point near k = (0.3, 0.14, 0.11): 11.5 mₑ at 18° from a, 18.5 at 15° from the normal to the ac plane and 74 at 10° from c, with a harmonic mean of 19.5. Their density-of-states mass, that of one band with both spins which would hold as many carriers as all their valleys do, is 9.21 mₑ. At the edge's own wavevector, the next band of its spin lies 1.28 eV higher. Among the states within 0.1 eV of the edge, that vertical distance falls to about 1.08 eV. The other spin's edge lies about 1.02 eV higher.", "The gap of these bands, 1.21 eV, is well under HSE06's, 2.30, but HSE06 can overstate the gaps of such compounds, so either may be the nearer.", "The remaining notes are on the crystal's structure and ground state.", "The magnetic order is undecided, since the lowest states are too close to rank with confidence."], "on_the_method": {"known_error": "We have no test on magnets or on bands as narrow as its electrons' and holes', whose masses depend strongly on the functional and the U, and whose real carriers often hop as small polarons."}}, "run_times": {"this_property": ["r²SCAN+U+rVV10 single point with band energies, 5 runs (12 atoms, 160 k-points, spin-polarised): from 15 s (bands at 1 k-point) to 2.4 min (bands at 320 k-points) on 16 vCPUs (Intel Xeon), summing to 5.0 min.", "BoltzTraP2, band interpolation and Boltzmann transport (12 atoms, 10 bands, 346 irreducible k-points): 5 s on 4 vCPUs (AMD EPYC).", "Together these used 80 vCPU-minutes."]}}